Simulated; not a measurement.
{"series": "Ta((CH3)3CN)(N(CH3)2)3* → Ta((CH3)3CN)(CH3NCH2)(N(CH3)2)2* + H* on Al₃Ta(110)", "what_changes": "the layer that covers the face", "about": "These values are gathered from the members' own records, and the series may have further members that aren't given here. A pair of members is compared in the methods that have both. The methods disagree on it if two put it in opposite orders, each by more than any stated margin, and it's otherwise too close to tell if one is within that margin. Signs are counted likewise. A percentage is null where the mean size is within the margin. Agreement between methods doesn't show that they're right.", "quantities": [{"quantity": "the top above the free molecule, in eV", "methods_and_checks": ["Plane-wave PAW DFT. rev-vdW-DF2 made the structures and vibrations, from starts that learned potentials proposed, and r²SCAN+rVV10, optB88-vdW and RPBE are single points on those structures. optB88-vdW is close kin to rev-vdW-DF2, so their agreement shows little. RPBE has no dispersion, so it binds large fragments too weakly, to the slab and to each other. A star marks what is adsorbed. Energies are electronic, with no zero-point energy unless they say so. PET-MAD ran with D3 dispersion. A covered cell keeps its whole layer, and no barrier to getting through that is counted. Against 15 barriers of small molecules on Ru, Rh, Ir and NiAl, derived from measurements (three are those of functionals that match molecular beams, one of them RPBE), the mean absolute error was 0.41 eV (46% of the mean size) in rev-vdW-DF2, 0.50 (55%) in r²SCAN+rVV10, 0.35 (39%) in optB88-vdW and 0.16 (18%) in RPBE. On average rev-vdW-DF2 put the 7 from the gas 0.56 eV (77%) too low, the 5 splittings on the surface 0.29 eV (31%) too low and the 3 recombinations 0.28 eV (22%) too high. In rev-vdW-DF2, 29 differences between them of over 0.2 eV (0.87 on average) were 58% off, and 86% had the right sign. So rev-vdW-DF2 missed our pass mark (0.2 eV and 25%, with differences under 50% off and 85% right in sign). RPBE met it. Trends between faces are barely tested. No measured case had a halogen, a precursor or a large ligand, or was on Mo or a silicide. That check is of clean faces. Among spectators only two values were checked, water's binding among O on Ru and CO's barrier to burning among O on Rh (with 0.44 of a layer, against the measured 0.5), and the mean absolute error was 0.18 eV (20% of the mean size) in rev-vdW-DF2, 0.33 (37%) in r²SCAN+rVV10, 0.18 (21%) in optB88-vdW and 0.27 (30%) in RPBE. These are too few for a pass."], "members": [{"member": "none", "rev-vdW-DF2": -1.35, "r²SCAN+rVV10": -1.45, "optB88-vdW": -1.48, "RPBE": 1.63}, {"member": "H*, 28 in the cell, or 15.1 a nm²", "rev-vdW-DF2": 0.65, "r²SCAN+rVV10": 0.54, "optB88-vdW": 0.39, "RPBE": 2.75}], "agreement": {"margin": 0.05, "all methods but RPBE": {"on_each_member's_sign": {"agree": 2, "disagree": 0}, "on_each_pair's_order": {"agree": 1, "disagree": 0}}, "all methods": {"on_each_member's_sign": {"agree": 1, "disagree": 1}, "on_each_pair's_order": {"agree": 1, "disagree": 0}}, "r²SCAN+rVV10 against rev-vdW-DF2": {"on_each_member's_sign": {"agree": 2, "disagree": 0}, "on_each_pair's_order": {"agree": 1, "disagree": 0}, "mean_difference": -0.105, "mean_absolute_difference_as_percent_of_the_mean_size": 10.5, "mean_absolute_difference_in_changes_between_members_as_percent_of_their_mean_size": 0.5}, "optB88-vdW against rev-vdW-DF2": {"on_each_member's_sign": {"agree": 2, "disagree": 0}, "on_each_pair's_order": {"agree": 1, "disagree": 0}, "mean_difference": -0.195, "mean_absolute_difference_as_percent_of_the_mean_size": 19.5, "mean_absolute_difference_in_changes_between_members_as_percent_of_their_mean_size": 6.5}, "RPBE against rev-vdW-DF2": {"on_each_member's_sign": {"agree": 1, "disagree": 1}, "on_each_pair's_order": {"agree": 1, "disagree": 0}, "mean_difference": 2.54, "mean_absolute_difference_as_percent_of_the_mean_size": 254.0, "mean_absolute_difference_in_changes_between_members_as_percent_of_their_mean_size": 44.0}}}]}